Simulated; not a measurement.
{"series": "Loss of I from MH3I as a radical, in the gas", "what_changes": "the central atom, M", "about": "These values are gathered from the members' own records, and the series may have further members that aren't given here. A pair of members is compared in the methods that have both. The methods disagree on it if two put it in opposite orders, each by more than any stated margin, and it's otherwise too close to tell if one is within that margin. Signs are counted likewise. A percentage is null where the mean size is within the margin. Agreement between methods doesn't show that they're right.", "quantities": [{"quantity": "the reaction's enthalpy at 298 K, in kJ/mol", "methods_and_checks": ["Single points, in Gaussian bases, on PBE0-D3(BJ) structures, with shared vibrational and spin–orbit terms. CCSD(T) is in a triple-zeta basis, with MP2's correction to quadruple zeta. A member may never have been made. The check that follows covers only the members that are marked as within it. On 36 measured main-group bond enthalpies (nearly all to H, halogens or alkyls, and none of them to Ga or In), ωB97M-V is off by a mean of 10 kJ/mol (3.1%), and passes the marks that were set beforehand."], "members": [{"member": "CH3I", "note": "It's within the check.", "ωB97M-V": 225.7, "PBE0-D3(BJ)": 231.3, "r²SCAN-D4": 215.7, "ωB97M(2)": 235.6, "CCSD(T)": 231.2}, {"member": "SiH3I", "note": "It's within the check.", "ωB97M-V": 300.9, "PBE0-D3(BJ)": 301.0, "r²SCAN-D4": 293.3, "ωB97M(2)": 308.7, "CCSD(T)": 303.2}, {"member": "GeH3I", "note": "It's within the check.", "ωB97M-V": 263.3, "PBE0-D3(BJ)": 275.2, "r²SCAN-D4": 268.0, "ωB97M(2)": 278.2, "CCSD(T)": 274.6}, {"member": "SnH3I", "note": "It's within the check.", "ωB97M-V": 259.9, "PBE0-D3(BJ)": 269.9, "r²SCAN-D4": 263.2, "ωB97M(2)": 273.3, "CCSD(T)": 269.0}], "agreement": {"margin": 4.0, "all methods": {"on_each_member's_sign": {"agree": 4, "disagree": 0}, "on_each_pair's_order": {"agree": 5, "disagree": 0, "too_close_to_tell": 1}}, "PBE0-D3(BJ) against ωB97M-V": {"on_each_member's_sign": {"agree": 4, "disagree": 0}, "on_each_pair's_order": {"agree": 5, "disagree": 0, "too_close_to_tell": 1}, "mean_difference": 6.9, "mean_absolute_difference_as_percent_of_the_mean_size": 2.6, "mean_absolute_difference_in_changes_between_members_as_percent_of_their_mean_size": 17.4}, "r²SCAN-D4 against ωB97M-V": {"on_each_member's_sign": {"agree": 4, "disagree": 0}, "on_each_pair's_order": {"agree": 5, "disagree": 0, "too_close_to_tell": 1}, "mean_difference": -2.4, "mean_absolute_difference_as_percent_of_the_mean_size": 2.4, "mean_absolute_difference_in_changes_between_members_as_percent_of_their_mean_size": 24.0}, "ωB97M(2) against ωB97M-V": {"on_each_member's_sign": {"agree": 4, "disagree": 0}, "on_each_pair's_order": {"agree": 5, "disagree": 0, "too_close_to_tell": 1}, "mean_difference": 11.5, "mean_absolute_difference_as_percent_of_the_mean_size": 4.4, "mean_absolute_difference_in_changes_between_members_as_percent_of_their_mean_size": 10.8}, "CCSD(T) against ωB97M-V": {"on_each_member's_sign": {"agree": 4, "disagree": 0}, "on_each_pair's_order": {"agree": 5, "disagree": 0, "too_close_to_tell": 1}, "mean_difference": 7.05, "mean_absolute_difference_as_percent_of_the_mean_size": 2.7, "mean_absolute_difference_in_changes_between_members_as_percent_of_their_mean_size": 13.4}}}, {"quantity": "the length of the bond that breaks, in Å", "methods_and_checks": ["Relaxed in PBE0-D3(BJ), in the DFT code. On 33 measured gas-phase bond lengths, PBE0-D3(BJ) is off by a mean of 0.009 Å (0.5%), and passes the marks that were set beforehand."], "members": [{"member": "CH3I", "PBE0-D3(BJ)": 2.129}, {"member": "SiH3I", "PBE0-D3(BJ)": 2.44}, {"member": "GeH3I", "PBE0-D3(BJ)": 2.515}, {"member": "SnH3I", "PBE0-D3(BJ)": 2.686}]}]}